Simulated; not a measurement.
{"formula": "BiNbO4", "space_group": "C2/c", "property": "surface energy and band edges", "of": {"face": "(1 0 0)", "termination": "half a plane of Bi, with O at 1.16 Å beneath it as cut"}, "method": {"name": "r²SCAN on a slab, with HSE06 for the band edges that are marked so", "program": "dft", "known_error": "In our tests on ten faces, ionisation energies were on average 0.4 eV off in HSE06 and 0.8 in r²SCAN, and up to 1.1 and 1.7 too low (MgO), and seven faces' affinities 0.3 and 0.4 eV off on average, and up to 0.9 and 1.2; the surface energy is untested."}, "notes": ["The cut leaves half of one plane on each side, and a face that ends in a whole plane can have very different values.", "The slab is bare and stoichiometric. A learned potential (PET-OMat) chose its cut and starting positions, from which r²SCAN relaxed it, with its middle held. A reconstruction may have been missed."], "caution": "Some of these results are doubtful; see the notes after them.", "structure": {"cell": {"a": 12.155, "b": 4.968, "c": 5.635, "beta": 100.46}, "sites": [["Bi", "4e", 0, 0.2198, 0.25], ["Nb", "4c", 0.25, 0.25, 0], ["O", "8f", 0.0967, 0.0898, 0.9519], ["O", "8f", 0.1979, 0.5178, 0.7391]], "relaxed_in": "r²SCAN", "starting_structure": "a calculated one from the Open Quantum Materials Database", "slab": {"atoms": 36, "thickness_A": 17.9, "surface_cell": {"a": 4.97, "b": 5.63, "gamma": 90.0}}}, "values": {"surface_energy_J_per_m2": 0.76, "ionisation_energy_eV": 4.69, "electron_affinity_eV": 2.15, "ionisation_energy_hse06_eV": 5.19, "electron_affinity_hse06_eV": 1.85, "gap_at_face_eV": 2.53, "tensile_surface_stress_averaged_over_directions_N_per_m": -1.6, "outer_atoms_move_out_from_slab_middle_A": {"Bi": -0.52}}, "ground_state": {"method": "r²SCAN", "program": "dft", "energy_above_hull_meV_per_atom": 21, "magnetic_order": "none"}, "notes_on_the_results": {"notes": ["Relaxing forms new Bi–O bonds of 2.09 Å in place of severed ones.", "Relaxed in a learned potential, the crystal itself gains a little by distorting, which may have lowered this surface energy by up to 0.04 J/m².", "The surface stress isn't converged with thickness: a thinner slab gives -1.9 N/m.", "The cut breaks 14.3 Bi–O (2.13 to 2.31 Å) bonds per nm², besides 7.1 Bi–O (2.75 Å) contacts, for the two new faces together.", "The values leave out spin–orbit coupling, which takes the crystal's gap from 2.53 to 2.51 eV, and can move both band edges.", "The remaining notes are on the crystal's structure and ground state.", "The crystal's relaxation moved far from the starting structure.", "The crystal lies 21 meV per atom above another structure of this formula, a measured one (COD 1532718) in space group Pnna.", "Without spin–orbit coupling, a wide gap in r²SCAN of an oxide of Bi is typically within about 10% of the measured edge of absorption."]}, "run_times": {"this_property": ["The learned potential PET-OMat, first guess at the structure, which DFT may not use (12 atoms): 11 s on 4 vCPUs (Intel Xeon).", "The learned potential PET-OMat, screening and relaxations of candidate slabs, 4 runs (at most 128 atoms): from 91 s (1 face) to 7.0 min (15 faces) on 16 vCPUs, summing to 13 min.", "r²SCAN relaxation in a fixed cell, 6 runs (cell with vacuum): from 20 s (24 atoms, 12 k-points, 8 steps) to 91 s (60 atoms, 9 k-points, 12 steps) on 16 vCPUs (Intel Xeon), summing to 4.3 min.", "r²SCAN single point, 9 runs: from 16 s (24 atoms, 20 k-points, cell with vacuum) to 6.2 min (60 atoms, 90 k-points, cell with vacuum) on 16 vCPUs (Intel Xeon), summing to 11 min.", "r²SCAN single point, 7 runs: from 15 s to 36 s (both of those: 12 atoms, 96 k-points) on 4 vCPUs (Intel Xeon), summing to 2.9 min.", "r²SCAN single point with band energies, 3 runs (cell with vacuum): from 38 s (36 atoms, 20 k-points, bands at 38 k-points) to 89 s (60 atoms, 12 k-points, bands at 20 k-points) on 16 vCPUs (Intel Xeon), summing to 3.0 min.", "r²SCAN single point with band energies, 2 runs (12 atoms, bands at 1 k-point): 8 s (60 k-points) and 19 s (48 k-points) on 4 vCPUs (Intel Xeon).", "HSE06 single point with band energies (12 atoms, 60 k-points, bands at 4 k-points): 25 s on 16 vCPUs (Intel Xeon).", "HSE06 single point, 3 runs (cell with vacuum): from 37 s (24 atoms, 9 k-points) to 70 s (36 atoms, 4 k-points) on 16 vCPUs (Intel Xeon), summing to 2.8 min.", "Together these used 9.4 vCPU-hours.", "These runs were for 4 cuts of its faces together."]}}